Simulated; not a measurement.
{"material": "amorphous Ge₀.₇Si₀.₃O₂ on GaN", "family": "amorphous insulators on GaN and silicon carbide", "design": {"channel": "GaN", "host": "Ge", "guest": "Si", "share": 0.3, "nitrogen": 0}, "what": "one periodic stack of amorphous Ge₀.₇Si₀.₃O₂ and GaN(0001), with two interfaces", "formula": "Ga120Ge28H18N120O89Si12", "method": "Quenched from the melt with the learned potential PET-MAD, and partly relaxed in r²SCAN with the channel's inner planes held. The barriers use this stack's line-up, HSE06 edges for the channel, and dielectric-dependent PBE0 edges for the vibrating glass. The channel is two mirrored halves, whose backs are capped with hydrogen and face each other across a gap.", "check_against_measurements": {"summary": "Barriers for holes were compared with 18 photoemission values from three groups, mostly of simple oxides on GaN. A change of insulator within one group's values was 0.63 eV off, against 1.03 eV for predicting no change, but among the metal oxides alone it was hardly better than predicting no change. Barriers for electrons failed the same check (1.6 eV off, no better than no change), and oxynitrides, the interface's own dipole and the other properties are unchecked.", "properties": {"barrier for holes": {"bar": "missed, with an error in a change of 0.63 eV, where 0.5 was allowed and predicting no change gives 1.03", "least_change_taken_as_resolved": "0.65 eV"}}, "failed": {"barrier for electrons": "an error in a change of 1.63 eV, against a bar of 0.50 and 1.60 for predicting no change"}}, "caveats": ["The hybrid's gaps of these glasses can miss those of real films by about 2 eV either way. Silica's is 9.9 eV against a measured 8.9 (Afanas'ev and Stesmans, 2000), and MgO's barriers on GaN are 2.3 eV for holes and 0.1 for electrons, against a measured 1.2 and 2.8 (Supardan and colleagues, 2019)."], "caution": "Some of these results are doubtful; see the notes after them.", "quench_ps": 13.8, "barriers_ev": {"electrons": 1.561, "holes": 2.731}, "r2scan_gap_at_one_k_point_ev": 2.37, "largest_force_left_ev_angstrom": 0.135, "structure_from_learned_potential": {"lattice_angstrom": [[9.567, 5.524, 0.0], [-9.567, 5.524, 0.0], [0.0, 0.0, 48.319]], "sites_fractional": [["Ga", 0.9907, 0.506, 0.5796], ["Ga", 0.1654, 0.8418, 0.5806], ["Ga", 0.0021, 0.9995, 0.5813], ["Ga", 0.1626, 0.3402, 0.5832], ["Ga", 0.3365, 0.6656, 0.5802], ["Ga", 0.3418, 0.1639, 0.5822], ["Ga", 0.5033, 0.4995, 0.5822], ["Ga", 0.6656, 0.8349, 0.5794], ["Ga", 0.4933, 0.9964, 0.5815], ["Ga", 0.661, 0.3299, 0.5802], ["Ga", 0.8316, 0.6717, 0.5782], ["Ga", 0.8277, 0.1671, 0.5791], ["N", 0.1677, 0.6706, 0.5689], ["N", 0.3328, 0.9985, 0.5661], ["N", 0.1716, 0.1726, 0.5709], ["N", 0.3332, 0.4961, 0.5682], ["N", 0.5003, 0.8336, 0.5666], ["N", 0.4995, 0.3345, 0.5667], ["N", 0.6629, 0.6693, 0.5672], ["N", 0.8334, 0.002, 0.5674], ["N", 0.6597, 0.1612, 0.5671], ["N", 0.8274, 0.5032, 0.5659], ["N", 0.9998, 0.8372, 0.5656], ["N", 0.9948, 0.337, 0.5681], ["Ga", 0.1675, 0.6682, 0.5275], ["Ga", 0.3336, 0.0001, 0.5267], ["Ga", 0.1684, 0.168, 0.5286], ["Ga", 0.3338, 0.4989, 0.5276], ["Ga", 0.5002, 0.8339, 0.5268], ["Ga", 0.4998, 0.3335, 0.5271], ["Ga", 0.6654, 0.6665, 0.5268], ["Ga", 0.8334, 0.9998, 0.5269], ["Ga", 0.6649, 0.1655, 0.5269], ["Ga", 0.8323, 0.5001, 0.5263], ["Ga", 0.0006, 0.8343, 0.5262], ["Ga", 0.9998, 0.3339, 0.5272], ["N", 0.0, 0.5, 0.5137], ["N", 0.1667, 0.8333, 0.5137], ["N", 0.0, 0.0, 0.5137], ["N", 0.1667, 0.3333, 0.5137], ["N", 0.3333, 0.6667, 0.5137], ["N", 0.3333, 0.1667, 0.5137], ["N", 0.5, 0.5, 0.5137], ["N", 0.6667, 0.8333, 0.5137], ["N", 0.5, 0.0, 0.5137], ["N", 0.6667, 0.3333, 0.5137], ["N", 0.8333, 0.6667, 0.5137], ["N", 0.8333, 0.1667, 0.5137], ["Ga", 0.0, 0.5, 0.4732], ["Ga", 0.1667, 0.8333, 0.4732], ["Ga", 0.0, 0.0, 0.4732], ["Ga", 0.1667, 0.3333, 0.4732], ["Ga", 0.3333, 0.6667, 0.4732], ["Ga", 0.3333, 0.1667, 0.4732], ["Ga", 0.5, 0.5, 0.4732], ["Ga", 0.6667, 0.8333, 0.4732], ["Ga", 0.5, 0.0, 0.4732], ["Ga", 0.6667, 0.3333, 0.4732], ["Ga", 0.8333, 0.6667, 0.4732], ["Ga", 0.8333, 0.1667, 0.4732], ["N", 0.1667, 0.6667, 0.4599], ["N", 0.3333, 1.0, 0.4599], ["N", 0.1667, 0.1667, 0.4599], ["N", 0.3333, 0.5, 0.4599], ["N", 0.5, 0.8333, 0.4599], ["N", 0.5, 0.3333, 0.4599], ["N", 0.6667, 0.6667, 0.4599], ["N", 0.8333, 1.0, 0.4599], ["N", 0.6667, 0.1667, 0.4599], ["N", 0.8333, 0.5, 0.4599], ["N", 0.0, 0.8333, 0.4599], ["N", 1.0, 0.3333, 0.4599], ["Ga", 0.1667, 0.6667, 0.4194], ["Ga", 0.3333, 1.0, 0.4194], ["Ga", 0.1667, 0.1667, 0.4194], ["Ga", 0.3333, 0.5, 0.4194], ["Ga", 0.5, 0.8333, 0.4194], ["Ga", 0.5, 0.3333, 0.4194], ["Ga", 0.6667, 0.6667, 0.4194], ["Ga", 0.8333, 1.0, 0.4194], ["Ga", 0.6667, 0.1667, 0.4194], ["Ga", 0.8333, 0.5, 0.4194], ["Ga", 0.0, 0.8333, 0.4194], ["Ga", 1.0, 0.3333, 0.4194], ["N", 0.0, 0.5, 0.4062], ["N", 0.1667, 0.8333, 0.4062], ["N", 0.0, 0.0, 0.4062], ["N", 0.1667, 0.3333, 0.4062], ["N", 0.3333, 0.6667, 0.4062], ["N", 0.3333, 0.1667, 0.4062], ["N", 0.5, 0.5, 0.4062], ["N", 0.6667, 0.8333, 0.4062], ["N", 0.5, 0.0, 0.4062], ["N", 0.6667, 0.3333, 0.4062], ["N", 0.8333, 0.6667, 0.4062], ["N", 0.8333, 0.1667, 0.4062], ["Ga", 0.0, 0.5, 0.3657], ["Ga", 0.1667, 0.8333, 0.3657], ["Ga", 0.0, 0.0, 0.3657], ["Ga", 0.1667, 0.3333, 0.3657], ["Ga", 0.3333, 0.6667, 0.3657], ["Ga", 0.3333, 0.1667, 0.3657], ["Ga", 0.5, 0.5, 0.3657], ["Ga", 0.6667, 0.8333, 0.3657], ["Ga", 0.5, 0.0, 0.3657], ["Ga", 0.6667, 0.3333, 0.3657], ["Ga", 0.8333, 0.6667, 0.3657], ["Ga", 0.8333, 0.1667, 0.3657], ["N", 0.1667, 0.6667, 0.3524], ["N", 0.3333, 1.0, 0.3524], ["N", 0.1667, 0.1667, 0.3524], ["N", 0.3333, 0.5, 0.3524], ["N", 0.5, 0.8333, 0.3524], ["N", 0.5, 0.3333, 0.3524], ["N", 0.6667, 0.6667, 0.3524], ["N", 0.8333, 1.0, 0.3524], ["N", 0.6667, 0.1667, 0.3524], ["N", 0.8333, 0.5, 0.3524], ["N", 0.0, 0.8333, 0.3524], ["N", 1.0, 0.3333, 0.3524], ["H", 0.3333, 1.0, 0.3313], ["H", 0.1667, 0.1667, 0.3313], ["H", 0.3333, 0.5, 0.3313], ["H", 0.5, 0.8333, 0.3313], ["H", 0.6667, 0.6667, 0.3313], ["H", 0.6667, 0.1667, 0.3313], ["H", 0.8333, 0.5, 0.3313], ["H", 0.0, 0.8333, 0.3313], ["H", 1.0, 0.3333, 0.3313], ["Ga", 0.0021, 0.4953, 1.0], ["Ga", 0.1651, 0.8292, 0.0031], ["Ga", 0.0034, 0.0045, 0.0005], ["Ga", 0.1723, 0.3303, 0.9963], ["Ga", 0.3343, 0.6654, 0.0061], ["Ga", 0.3318, 0.1592, 0.0016], ["Ga", 0.504, 0.497, 0.9982], ["Ga", 0.665, 0.8255, 0.0001], ["Ga", 0.4983, 0.9986, 0.9989], ["Ga", 0.6738, 0.3399, 0.9984], ["Ga", 0.8335, 0.6671, 0.0012], ["Ga", 0.8296, 0.1552, 0.9983], ["N", 0.1674, 0.6639, 0.015], ["N", 0.3332, 0.9935, 0.0153], ["N", 0.1709, 0.1698, 0.014], ["N", 0.3365, 0.4987, 0.0123], ["N", 0.502, 0.8338, 0.013], ["N", 0.502, 0.3291, 0.0125], ["N", 0.6648, 0.6591, 0.0145], ["N", 0.8299, 0.9912, 0.0142], ["N", 0.6671, 0.1672, 0.0113], ["N", 0.8409, 0.5037, 0.0138], ["N", 0.001, 0.8348, 0.0134], ["N", 0.001, 0.3256, 0.011], ["Ga", 0.1656, 0.6661, 0.0551], ["Ga", 0.334, 0.9997, 0.0545], ["Ga", 0.1672, 0.1675, 0.0536], ["Ga", 0.3337, 0.4974, 0.0536], ["Ga", 0.5021, 0.8354, 0.054], ["Ga", 0.5009, 0.333, 0.053], ["Ga", 0.666, 0.6654, 0.0539], ["Ga", 0.8329, 0.999, 0.0537], ["Ga", 0.6671, 0.1673, 0.0525], ["Ga", 0.8342, 0.5004, 0.0538], ["Ga", 0.9995, 0.8341, 0.0539], ["Ga", 0.0004, 0.3312, 0.0523], ["N", 0.0, 0.5, 0.067], ["N", 0.1667, 0.8333, 0.067], ["N", 0.0, 0.0, 0.067], ["N", 0.1667, 0.3333, 0.067], ["N", 0.3333, 0.6667, 0.067], ["N", 0.3333, 0.1667, 0.067], ["N", 0.5, 0.5, 0.067], ["N", 0.6667, 0.8333, 0.067], ["N", 0.5, 0.0, 0.067], ["N", 0.6667, 0.3333, 0.067], ["N", 0.8333, 0.6667, 0.067], ["N", 0.8333, 0.1667, 0.067], ["Ga", 0.0, 0.5, 0.1075], ["Ga", 0.1667, 0.8333, 0.1075], ["Ga", 0.0, 0.0, 0.1075], ["Ga", 0.1667, 0.3333, 0.1075], ["Ga", 0.3333, 0.6667, 0.1075], ["Ga", 0.3333, 0.1667, 0.1075], ["Ga", 0.5, 0.5, 0.1075], ["Ga", 0.6667, 0.8333, 0.1075], ["Ga", 0.5, 0.0, 0.1075], ["Ga", 0.6667, 0.3333, 0.1075], ["Ga", 0.8333, 0.6667, 0.1075], ["Ga", 0.8333, 0.1667, 0.1075], ["N", 0.1667, 0.6667, 0.1208], ["N", 0.3333, 1.0, 0.1208], ["N", 0.1667, 0.1667, 0.1208], ["N", 0.3333, 0.5, 0.1208], ["N", 0.5, 0.8333, 0.1208], ["N", 0.5, 0.3333, 0.1208], ["N", 0.6667, 0.6667, 0.1208], ["N", 0.8333, 1.0, 0.1208], ["N", 0.6667, 0.1667, 0.1208], ["N", 0.8333, 0.5, 0.1208], ["N", 0.0, 0.8333, 0.1208], ["N", 1.0, 0.3333, 0.1208], ["Ga", 0.1667, 0.6667, 0.1613], ["Ga", 0.3333, 1.0, 0.1613], ["Ga", 0.1667, 0.1667, 0.1613], ["Ga", 0.3333, 0.5, 0.1613], ["Ga", 0.5, 0.8333, 0.1613], ["Ga", 0.5, 0.3333, 0.1613], ["Ga", 0.6667, 0.6667, 0.1613], ["Ga", 0.8333, 1.0, 0.1613], ["Ga", 0.6667, 0.1667, 0.1613], ["Ga", 0.8333, 0.5, 0.1613], ["Ga", 0.0, 0.8333, 0.1613], ["Ga", 1.0, 0.3333, 0.1613], ["N", 0.0, 0.5, 0.1745], ["N", 0.1667, 0.8333, 0.1745], ["N", 0.0, 0.0, 0.1745], ["N", 0.1667, 0.3333, 0.1745], ["N", 0.3333, 0.6667, 0.1745], ["N", 0.3333, 0.1667, 0.1745], ["N", 0.5, 0.5, 0.1745], ["N", 0.6667, 0.8333, 0.1745], ["N", 0.5, 0.0, 0.1745], ["N", 0.6667, 0.3333, 0.1745], ["N", 0.8333, 0.6667, 0.1745], ["N", 0.8333, 0.1667, 0.1745], ["Ga", 0.0, 0.5, 0.215], ["Ga", 0.1667, 0.8333, 0.215], ["Ga", 0.0, 0.0, 0.215], ["Ga", 0.1667, 0.3333, 0.215], ["Ga", 0.3333, 0.6667, 0.215], ["Ga", 0.3333, 0.1667, 0.215], ["Ga", 0.5, 0.5, 0.215], ["Ga", 0.6667, 0.8333, 0.215], ["Ga", 0.5, 0.0, 0.215], ["Ga", 0.6667, 0.3333, 0.215], ["Ga", 0.8333, 0.6667, 0.215], ["Ga", 0.8333, 0.1667, 0.215], ["N", 0.1667, 0.6667, 0.2283], ["N", 0.3333, 1.0, 0.2283], ["N", 0.1667, 0.1667, 0.2283], ["N", 0.3333, 0.5, 0.2283], ["N", 0.5, 0.8333, 0.2283], ["N", 0.5, 0.3333, 0.2283], ["N", 0.6667, 0.6667, 0.2283], ["N", 0.8333, 1.0, 0.2283], ["N", 0.6667, 0.1667, 0.2283], ["N", 0.8333, 0.5, 0.2283], ["N", 0.0, 0.8333, 0.2283], ["N", 1.0, 0.3333, 0.2283], ["H", 0.3333, 1.0, 0.2494], ["H", 0.1667, 0.1667, 0.2494], ["H", 0.3333, 0.5, 0.2494], ["H", 0.5, 0.8333, 0.2494], ["H", 0.6667, 0.6667, 0.2494], ["H", 0.6667, 0.1667, 0.2494], ["H", 0.8333, 0.5, 0.2494], ["H", 0.0, 0.8333, 0.2494], ["H", 1.0, 0.3333, 0.2494], ["Ge", 0.5944, 0.8691, 0.8635], ["Ge", 0.6044, 0.2722, 0.8798], ["O", 0.7934, 0.7193, 0.8022], ["O", 0.3927, 0.9927, 0.8278], ["O", 0.0122, 0.0488, 0.9643], ["O", 0.7739, 0.4888, 0.7666], ["O", 0.9654, 0.0844, 0.8629], ["O", 0.8339, 0.1502, 0.7694], ["O", 0.8179, 0.9003, 0.9298], ["O", 0.6849, 0.045, 0.8556], ["Ge", 0.258, 0.4506, 0.7687], ["Ge", 0.0958, 0.6507, 0.9414], ["O", 0.955, 0.5915, 0.8106], ["Si", 0.7396, 0.7511, 0.9455], ["O", 0.0917, 0.2355, 0.6917], ["O", 0.1725, 0.3841, 0.7369], ["Si", 0.8991, 0.0581, 0.9446], ["O", 0.4433, 0.9643, 0.9624], ["O", 0.4955, 0.3057, 0.6582], ["O", 0.2431, 0.6999, 0.9215], ["O", 0.3826, 0.6562, 0.6165], ["Ge", 0.5546, 0.4605, 0.8462], ["O", 0.2951, 0.0954, 0.9662], ["O", 0.7344, 0.3099, 0.8558], ["O", 0.6489, 0.4616, 0.7157], ["O", 0.1663, 0.9305, 0.6135], ["O", 0.2343, 0.0505, 0.8692], ["Si", 0.0034, 0.0688, 0.6863], ["O", 0.2592, 0.8133, 0.8718], ["O", 0.2209, 0.3528, 0.9594], ["O", 0.6685, 0.3648, 0.9103], ["Ge", 0.7073, 0.9794, 0.7825], ["O", 0.1743, 0.6234, 0.6574], ["O", 0.957, 0.9933, 0.7163], ["O", 0.5259, 0.6463, 0.7207], ["O", 0.4506, 0.1708, 0.6126], ["O", 0.1917, 0.3112, 0.8838], ["Ge", 0.7659, 0.4973, 0.934], ["O", 0.5618, 0.4932, 0.6172], ["O", 0.426, 0.5034, 0.8547], ["O", 0.2736, 0.9708, 0.9199], ["O", 0.0713, 0.524, 0.9648], ["Si", 0.3181, 0.4703, 0.881], ["O", 0.8081, 0.1393, 0.6195], ["O", 0.1068, 0.7136, 0.7645], ["O", 0.6679, 0.8546, 0.6225], ["O", 0.4725, 0.9457, 0.6185], ["Si", 0.9734, 0.8879, 0.737], ["O", 0.9475, 0.2861, 0.8788], ["O", 0.4853, 0.7854, 0.8349], ["Ge", 0.4066, 0.8533, 0.813], ["O", 0.9502, 0.5738, 0.7179], ["O", 0.6104, 0.1538, 0.6558], ["O", 0.0343, 0.7611, 0.6608], ["Ge", 0.5046, 0.6644, 0.756], ["O", 0.6226, 0.7548, 0.9646], ["O", 0.7595, 0.5088, 0.6549], ["O", 0.9743, 0.0129, 0.6183], ["O", 0.8574, 0.0274, 0.6693], ["Si", 0.3079, 0.9701, 0.9525], ["Ge", 0.2477, 0.1038, 0.9068], ["Ge", 0.9116, 0.6344, 0.6382], ["O", 0.3618, 0.349, 0.7095], ["O", 0.9054, 0.2735, 0.8214], ["Ge", 0.11, 0.7197, 0.7283], ["O", 0.0436, 0.9396, 0.8277], ["O", 0.1653, 0.8144, 0.9629], ["O", 0.4818, 0.818, 0.8923], ["Ge", 0.9196, 0.896, 0.8015], ["O", 0.713, 0.6395, 0.9185], ["O", 0.8249, 0.6887, 0.9631], ["Si", 0.594, 0.4672, 0.6482], ["O", 0.4802, 0.2974, 0.8621], ["O", 0.8324, 0.7348, 0.7366], ["O", 0.3713, 0.2611, 0.9198], ["O", 0.1038, 0.8741, 0.7246], ["O", 0.4395, 0.4899, 0.7701], ["O", 0.7112, 0.5588, 0.8648], ["O", 0.3336, 0.0212, 0.6601], ["Ge", 0.3538, 0.9885, 0.8625], ["Ge", 0.2988, 0.6674, 0.6832], ["O", 0.5127, 0.4671, 0.9607], ["O", 0.9526, 0.806, 0.8794], ["Si", 0.0905, 0.6214, 0.7916], ["Ge", 0.0364, 0.9733, 0.8637], ["Ge", 0.9762, 0.2817, 0.7895], ["O", 0.0067, 0.5606, 0.6184], ["O", 0.9232, 0.353, 0.6582], ["Ge", 0.1569, 0.9333, 0.6494], ["O", 0.7096, 0.8103, 0.8695], ["O", 0.7949, 0.09, 0.963], ["Ge", 0.3663, 0.3963, 0.9392], ["O", 0.4913, 0.0909, 0.8854], ["O", 0.0765, 0.0598, 0.9023], ["Si", 0.2229, 0.3638, 0.7068], ["O", 0.4612, 0.7926, 0.6694], ["O", 0.1468, 0.3011, 0.7897], ["O", 0.5408, 0.9589, 0.7891], ["O", 0.1002, 0.0296, 0.6683], ["Ge", 0.8246, 0.2179, 0.853], ["O", 0.7578, 0.3508, 0.6123], ["O", 0.2341, 0.7133, 0.8095], ["O", 0.2583, 0.576, 0.8764], ["Ge", 0.8015, 0.5637, 0.7337], ["Ge", 0.7885, 0.5603, 0.7995], ["Si", 0.3106, 0.726, 0.8907], ["Ge", 0.4869, 0.8118, 0.6334], ["Ge", 0.7732, 0.7104, 0.8835], ["O", 0.1371, 0.3811, 0.6199], ["Ge", 0.7679, 0.2568, 0.6394], ["O", 0.3374, 0.6421, 0.7654], ["O", 0.2579, 0.7345, 0.7123], ["O", 0.9982, 0.9475, 0.7688], ["Si", 0.0244, 0.1975, 0.8896], ["O", 0.9419, 0.5993, 0.9228], ["O", 0.7398, 0.3974, 0.9631], ["Ge", 0.0762, 0.4692, 0.6393], ["O", 0.9616, 0.1765, 0.921], ["O", 0.6217, 0.4503, 0.8141], ["O", 0.8144, 0.9713, 0.8087], ["O", 0.5598, 0.5583, 0.6701], ["Ge", 0.8319, 0.0017, 0.6339], ["O", 0.0618, 0.467, 0.7805], ["O", 0.6553, 0.8257, 0.7627], ["O", 0.3974, 0.5111, 0.9112], ["Ge", 0.5231, 0.5023, 0.7044], ["O", 0.2755, 0.5021, 0.6879], ["O", 0.8572, 0.7123, 0.6148], ["Si", 0.4664, 0.1557, 0.6458]]}, "structure_after_r2scan": {"lattice_angstrom": [[9.567, 5.524, 0.0], [-9.567, 5.524, 0.0], [0.0, 0.0, 48.319]], "sites_fractional": [["Ga", 0.992, 0.5055, 0.5798], ["Ga", 0.1651, 0.8419, 0.5807], ["Ga", 0.0017, 0.9989, 0.581], ["Ga", 0.1625, 0.3388, 0.5831], ["Ga", 0.3357, 0.6648, 0.5802], ["Ga", 0.3418, 0.1639, 0.5823], ["Ga", 0.5038, 0.4993, 0.5828], ["Ga", 0.6655, 0.8345, 0.5794], ["Ga", 0.4925, 0.9949, 0.5813], ["Ga", 0.6624, 0.3299, 0.5801], ["Ga", 0.8323, 0.6707, 0.5783], ["Ga", 0.8273, 0.1663, 0.5788], ["N", 0.1675, 0.6705, 0.569], ["N", 0.3329, 0.9985, 0.5661], ["N", 0.1713, 0.1718, 0.5708], ["N", 0.3334, 0.4957, 0.5684], ["N", 0.5003, 0.8326, 0.5667], ["N", 0.5004, 0.3351, 0.5671], ["N", 0.6634, 0.6688, 0.5675], ["N", 0.8328, 0.0014, 0.5673], ["N", 0.6594, 0.1606, 0.5671], ["N", 0.8289, 0.5027, 0.566], ["N", 0.9996, 0.8368, 0.5655], ["N", 0.995, 0.3364, 0.5681], ["Ga", 0.1674, 0.6683, 0.5276], ["Ga", 0.3336, 0.0001, 0.5267], ["Ga", 0.1684, 0.168, 0.5285], ["Ga", 0.3339, 0.4988, 0.5277], ["Ga", 0.5003, 0.8339, 0.5267], ["Ga", 0.4999, 0.3337, 0.5272], ["Ga", 0.6655, 0.6664, 0.527], ["Ga", 0.8333, 0.9997, 0.5268], ["Ga", 0.6647, 0.1654, 0.5269], ["Ga", 0.8326, 0.5002, 0.5263], ["Ga", 0.0005, 0.8342, 0.5262], ["Ga", 0.9999, 0.334, 0.5271], ["N", 0.0, 0.5, 0.5137], ["N", 0.1667, 0.8333, 0.5137], ["N", 0.0, 0.0, 0.5137], ["N", 0.1667, 0.3333, 0.5137], ["N", 0.3333, 0.6667, 0.5137], ["N", 0.3333, 0.1667, 0.5137], ["N", 0.5, 0.5, 0.5137], ["N", 0.6667, 0.8333, 0.5137], ["N", 0.5, 0.0, 0.5137], ["N", 0.6667, 0.3333, 0.5137], ["N", 0.8333, 0.6667, 0.5137], ["N", 0.8333, 0.1667, 0.5137], ["Ga", 0.0, 0.5, 0.4732], ["Ga", 0.1667, 0.8333, 0.4732], ["Ga", 0.0, 0.0, 0.4732], ["Ga", 0.1667, 0.3333, 0.4732], ["Ga", 0.3333, 0.6667, 0.4732], ["Ga", 0.3333, 0.1667, 0.4732], ["Ga", 0.5, 0.5, 0.4732], ["Ga", 0.6667, 0.8333, 0.4732], ["Ga", 0.5, 0.0, 0.4732], ["Ga", 0.6667, 0.3333, 0.4732], ["Ga", 0.8333, 0.6667, 0.4732], ["Ga", 0.8333, 0.1667, 0.4732], ["N", 0.1667, 0.6667, 0.4599], ["N", 0.3333, 1.0, 0.4599], ["N", 0.1667, 0.1667, 0.4599], ["N", 0.3333, 0.5, 0.4599], ["N", 0.5, 0.8333, 0.4599], ["N", 0.5, 0.3333, 0.4599], ["N", 0.6667, 0.6667, 0.4599], ["N", 0.8333, 1.0, 0.4599], ["N", 0.6667, 0.1667, 0.4599], ["N", 0.8333, 0.5, 0.4599], ["N", 0.0, 0.8333, 0.4599], ["N", 1.0, 0.3333, 0.4599], ["Ga", 0.1667, 0.6667, 0.4194], ["Ga", 0.3333, 1.0, 0.4194], ["Ga", 0.1667, 0.1667, 0.4194], ["Ga", 0.3333, 0.5, 0.4194], ["Ga", 0.5, 0.8333, 0.4194], ["Ga", 0.5, 0.3333, 0.4194], ["Ga", 0.6667, 0.6667, 0.4194], ["Ga", 0.8333, 1.0, 0.4194], ["Ga", 0.6667, 0.1667, 0.4194], ["Ga", 0.8333, 0.5, 0.4194], ["Ga", 0.0, 0.8333, 0.4194], ["Ga", 1.0, 0.3333, 0.4194], ["N", 0.0, 0.5, 0.4062], ["N", 0.1667, 0.8333, 0.4062], ["N", 0.0, 0.0, 0.4062], ["N", 0.1667, 0.3333, 0.4062], ["N", 0.3333, 0.6667, 0.4062], ["N", 0.3333, 0.1667, 0.4062], ["N", 0.5, 0.5, 0.4062], ["N", 0.6667, 0.8333, 0.4062], ["N", 0.5, 0.0, 0.4062], ["N", 0.6667, 0.3333, 0.4062], ["N", 0.8333, 0.6667, 0.4062], ["N", 0.8333, 0.1667, 0.4062], ["Ga", 0.0, 0.5, 0.3657], ["Ga", 0.1667, 0.8333, 0.3657], ["Ga", 0.0, 0.0, 0.3657], ["Ga", 0.1667, 0.3333, 0.3657], ["Ga", 0.3333, 0.6667, 0.3657], ["Ga", 0.3333, 0.1667, 0.3657], ["Ga", 0.5, 0.5, 0.3657], ["Ga", 0.6667, 0.8333, 0.3657], ["Ga", 0.5, 0.0, 0.3657], ["Ga", 0.6667, 0.3333, 0.3657], ["Ga", 0.8333, 0.6667, 0.3657], ["Ga", 0.8333, 0.1667, 0.3657], ["N", 0.1667, 0.6667, 0.3524], ["N", 0.3333, 1.0, 0.3524], ["N", 0.1667, 0.1667, 0.3524], ["N", 0.3333, 0.5, 0.3524], ["N", 0.5, 0.8333, 0.3524], ["N", 0.5, 0.3333, 0.3524], ["N", 0.6667, 0.6667, 0.3524], ["N", 0.8333, 1.0, 0.3524], ["N", 0.6667, 0.1667, 0.3524], ["N", 0.8333, 0.5, 0.3524], ["N", 0.0, 0.8333, 0.3524], ["N", 1.0, 0.3333, 0.3524], ["H", 0.3333, 1.0, 0.3313], ["H", 0.1667, 0.1667, 0.3313], ["H", 0.3333, 0.5, 0.3313], ["H", 0.5, 0.8333, 0.3313], ["H", 0.6667, 0.6667, 0.3313], ["H", 0.6667, 0.1667, 0.3313], ["H", 0.8333, 0.5, 0.3313], ["H", 0.0, 0.8333, 0.3313], ["H", 1.0, 0.3333, 0.3313], ["Ga", 0.0039, 0.495, 0.0001], ["Ga", 0.1654, 0.8298, 0.0034], ["Ga", 0.0067, 0.0151, 0.0005], ["Ga", 0.1651, 0.3195, 0.9927], ["Ga", 0.3306, 0.6608, 0.0052], ["Ga", 0.3327, 0.1597, 0.002], ["Ga", 0.5021, 0.4955, 0.9985], ["Ga", 0.6635, 0.8259, 0.9999], ["Ga", 0.4986, 0.999, 0.999], ["Ga", 0.6757, 0.3374, 0.9994], ["Ga", 0.8318, 0.6663, 0.0012], ["Ga", 0.8285, 0.1577, 0.9983], ["N", 0.1668, 0.665, 0.0152], ["N", 0.3332, 0.9934, 0.0153], ["N", 0.175, 0.1719, 0.0147], ["N", 0.3342, 0.4956, 0.0119], ["N", 0.4994, 0.8318, 0.0124], ["N", 0.5039, 0.3288, 0.0125], ["N", 0.665, 0.6602, 0.0141], ["N", 0.8289, 0.9918, 0.0137], ["N", 0.6657, 0.1653, 0.0123], ["N", 0.8424, 0.5061, 0.0138], ["N", 0.9996, 0.8382, 0.0117], ["N", 0.0008, 0.3258, 0.0109], ["Ga", 0.1659, 0.6661, 0.0551], ["Ga", 0.3342, 1.0, 0.0546], ["Ga", 0.1681, 0.1688, 0.0539], ["Ga", 0.3329, 0.4966, 0.053], ["Ga", 0.5011, 0.8347, 0.0537], ["Ga", 0.5009, 0.3329, 0.0532], ["Ga", 0.6658, 0.6655, 0.0539], ["Ga", 0.8325, 0.999, 0.0535], ["Ga", 0.6668, 0.1667, 0.0529], ["Ga", 0.8346, 0.5008, 0.0539], ["Ga", 0.9992, 0.8347, 0.0535], ["Ga", 0.0011, 0.3313, 0.0521], ["N", 0.0, 0.5, 0.067], ["N", 0.1667, 0.8333, 0.067], ["N", 0.0, 0.0, 0.067], ["N", 0.1667, 0.3333, 0.067], ["N", 0.3333, 0.6667, 0.067], ["N", 0.3333, 0.1667, 0.067], ["N", 0.5, 0.5, 0.067], ["N", 0.6667, 0.8333, 0.067], ["N", 0.5, 0.0, 0.067], ["N", 0.6667, 0.3333, 0.067], ["N", 0.8333, 0.6667, 0.067], ["N", 0.8333, 0.1667, 0.067], ["Ga", 0.0, 0.5, 0.1075], ["Ga", 0.1667, 0.8333, 0.1075], ["Ga", 0.0, 0.0, 0.1075], ["Ga", 0.1667, 0.3333, 0.1075], ["Ga", 0.3333, 0.6667, 0.1075], ["Ga", 0.3333, 0.1667, 0.1075], ["Ga", 0.5, 0.5, 0.1075], ["Ga", 0.6667, 0.8333, 0.1075], ["Ga", 0.5, 0.0, 0.1075], ["Ga", 0.6667, 0.3333, 0.1075], ["Ga", 0.8333, 0.6667, 0.1075], ["Ga", 0.8333, 0.1667, 0.1075], ["N", 0.1667, 0.6667, 0.1208], ["N", 0.3333, 1.0, 0.1208], ["N", 0.1667, 0.1667, 0.1208], ["N", 0.3333, 0.5, 0.1208], ["N", 0.5, 0.8333, 0.1208], ["N", 0.5, 0.3333, 0.1208], ["N", 0.6667, 0.6667, 0.1208], ["N", 0.8333, 1.0, 0.1208], ["N", 0.6667, 0.1667, 0.1208], ["N", 0.8333, 0.5, 0.1208], ["N", 0.0, 0.8333, 0.1208], ["N", 1.0, 0.3333, 0.1208], ["Ga", 0.1667, 0.6667, 0.1613], ["Ga", 0.3333, 1.0, 0.1613], ["Ga", 0.1667, 0.1667, 0.1613], ["Ga", 0.3333, 0.5, 0.1613], ["Ga", 0.5, 0.8333, 0.1613], ["Ga", 0.5, 0.3333, 0.1613], ["Ga", 0.6667, 0.6667, 0.1613], ["Ga", 0.8333, 1.0, 0.1613], ["Ga", 0.6667, 0.1667, 0.1613], ["Ga", 0.8333, 0.5, 0.1613], ["Ga", 0.0, 0.8333, 0.1613], ["Ga", 1.0, 0.3333, 0.1613], ["N", 0.0, 0.5, 0.1745], ["N", 0.1667, 0.8333, 0.1745], ["N", 0.0, 0.0, 0.1745], ["N", 0.1667, 0.3333, 0.1745], ["N", 0.3333, 0.6667, 0.1745], ["N", 0.3333, 0.1667, 0.1745], ["N", 0.5, 0.5, 0.1745], ["N", 0.6667, 0.8333, 0.1745], ["N", 0.5, 0.0, 0.1745], ["N", 0.6667, 0.3333, 0.1745], ["N", 0.8333, 0.6667, 0.1745], ["N", 0.8333, 0.1667, 0.1745], ["Ga", 0.0, 0.5, 0.215], ["Ga", 0.1667, 0.8333, 0.215], ["Ga", 0.0, 0.0, 0.215], ["Ga", 0.1667, 0.3333, 0.215], ["Ga", 0.3333, 0.6667, 0.215], ["Ga", 0.3333, 0.1667, 0.215], ["Ga", 0.5, 0.5, 0.215], ["Ga", 0.6667, 0.8333, 0.215], ["Ga", 0.5, 0.0, 0.215], ["Ga", 0.6667, 0.3333, 0.215], ["Ga", 0.8333, 0.6667, 0.215], ["Ga", 0.8333, 0.1667, 0.215], ["N", 0.1667, 0.6667, 0.2283], ["N", 0.3333, 1.0, 0.2283], ["N", 0.1667, 0.1667, 0.2283], ["N", 0.3333, 0.5, 0.2283], ["N", 0.5, 0.8333, 0.2283], ["N", 0.5, 0.3333, 0.2283], ["N", 0.6667, 0.6667, 0.2283], ["N", 0.8333, 1.0, 0.2283], ["N", 0.6667, 0.1667, 0.2283], ["N", 0.8333, 0.5, 0.2283], ["N", 0.0, 0.8333, 0.2283], ["N", 1.0, 0.3333, 0.2283], ["H", 0.3333, 1.0, 0.2494], ["H", 0.1667, 0.1667, 0.2494], ["H", 0.3333, 0.5, 0.2494], ["H", 0.5, 0.8333, 0.2494], ["H", 0.6667, 0.6667, 0.2494], ["H", 0.6667, 0.1667, 0.2494], ["H", 0.8333, 0.5, 0.2494], ["H", 0.0, 0.8333, 0.2494], ["H", 1.0, 0.3333, 0.2494], ["Ge", 0.6168, 0.8938, 0.8641], ["Ge", 0.6184, 0.2949, 0.8867], ["O", 0.7946, 0.7272, 0.8002], ["O", 0.4044, 0.0153, 0.8315], ["O", 0.0298, 0.132, 0.9697], ["O", 0.7894, 0.4983, 0.7675], ["O", 0.0013, 0.1006, 0.8633], ["O", 0.8389, 0.1673, 0.771], ["O", 0.865, 0.9256, 0.9399], ["O", 0.7021, 0.0726, 0.8593], ["Ge", 0.2586, 0.4533, 0.7714], ["Ge", 0.1139, 0.6542, 0.942], ["O", 0.9731, 0.6215, 0.8112], ["Si", 0.7497, 0.765, 0.9449], ["O", 0.1054, 0.2426, 0.6919], ["O", 0.176, 0.361, 0.7409], ["Si", 0.9069, 0.0893, 0.946], ["O", 0.4478, 0.9812, 0.9622], ["O", 0.4959, 0.3063, 0.6586], ["O", 0.2647, 0.7113, 0.9228], ["O", 0.3793, 0.6549, 0.6166], ["Ge", 0.577, 0.4751, 0.8472], ["O", 0.279, 0.0916, 0.9667], ["O", 0.7694, 0.3427, 0.8683], ["O", 0.6616, 0.4619, 0.7163], ["O", 0.1654, 0.929, 0.6135], ["O", 0.2415, 0.0625, 0.8712], ["Si", 0.0075, 0.0764, 0.6858], ["O", 0.2855, 0.8316, 0.8739], ["O", 0.2493, 0.381, 0.9582], ["O", 0.6682, 0.4145, 0.9139], ["Ge", 0.7112, 0.9961, 0.7837], ["O", 0.1711, 0.6058, 0.6599], ["O", 0.9554, 0.9968, 0.7152], ["O", 0.5473, 0.6454, 0.7248], ["O", 0.4462, 0.1703, 0.6131], ["O", 0.2185, 0.3272, 0.8862], ["Ge", 0.7864, 0.5038, 0.9403], ["O", 0.5597, 0.4971, 0.6185], ["O", 0.446, 0.5159, 0.8547], ["O", 0.2702, 0.976, 0.9204], ["O", 0.0891, 0.5292, 0.9658], ["Si", 0.3425, 0.4858, 0.8817], ["O", 0.8068, 0.1401, 0.6191], ["O", 0.1218, 0.7339, 0.7646], ["O", 0.6668, 0.8555, 0.6227], ["O", 0.4698, 0.9437, 0.6183], ["Si", 0.9767, 0.8947, 0.736], ["O", 0.9946, 0.3095, 0.8747], ["O", 0.5037, 0.8137, 0.836], ["Ge", 0.4189, 0.8793, 0.8154], ["O", 0.9637, 0.5821, 0.7188], ["O", 0.606, 0.1502, 0.6556], ["O", 0.0385, 0.7586, 0.6608], ["Ge", 0.5063, 0.6695, 0.7584], ["O", 0.6303, 0.7634, 0.9637], ["O", 0.7598, 0.51, 0.6554], ["O", 0.9704, 0.0097, 0.6178], ["O", 0.863, 0.0412, 0.6688], ["Si", 0.3063, 0.9752, 0.9528], ["Ge", 0.2532, 0.118, 0.9094], ["Ge", 0.913, 0.6313, 0.6386], ["O", 0.3718, 0.3481, 0.7115], ["O", 0.8777, 0.2898, 0.8215], ["Ge", 0.1203, 0.7337, 0.7285], ["O", 0.0529, 0.9444, 0.8241], ["O", 0.1707, 0.8152, 0.963], ["O", 0.5079, 0.8334, 0.8936], ["Ge", 0.9205, 0.9038, 0.7996], ["O", 0.7187, 0.6889, 0.915], ["O", 0.8107, 0.6647, 0.9606], ["Si", 0.5939, 0.4687, 0.6491], ["O", 0.5056, 0.3149, 0.8641], ["O", 0.8403, 0.739, 0.7364], ["O", 0.3944, 0.2694, 0.9209], ["O", 0.1093, 0.8849, 0.7237], ["O", 0.4415, 0.5031, 0.7764], ["O", 0.7372, 0.5881, 0.863], ["O", 0.3307, 0.0218, 0.6605], ["Ge", 0.3717, 0.0095, 0.8667], ["Ge", 0.3012, 0.6667, 0.6848], ["O", 0.5327, 0.472, 0.9617], ["O", 0.9735, 0.8298, 0.8798], ["Si", 0.1052, 0.6433, 0.792], ["Ge", 0.0549, 0.9806, 0.8593], ["Ge", 0.9735, 0.3008, 0.7924], ["O", 0.0086, 0.5566, 0.6191], ["O", 0.9179, 0.3472, 0.6584], ["Ge", 0.1553, 0.9322, 0.6493], ["O", 0.7396, 0.8413, 0.8647], ["O", 0.7854, 0.1016, 0.9624], ["Ge", 0.3927, 0.4109, 0.9387], ["O", 0.5044, 0.1116, 0.8906], ["O", 0.0919, 0.0967, 0.9098], ["Si", 0.232, 0.3622, 0.71], ["O", 0.4599, 0.7892, 0.6693], ["O", 0.1427, 0.3176, 0.7949], ["O", 0.5486, 0.9832, 0.7908], ["O", 0.0954, 0.0288, 0.6671], ["Ge", 0.8429, 0.245, 0.8565], ["O", 0.7536, 0.3515, 0.6129], ["O", 0.2522, 0.7341, 0.8092], ["O", 0.2843, 0.5933, 0.8772], ["Ge", 0.8131, 0.5688, 0.7343], ["Ge", 0.8022, 0.5733, 0.8], ["Si", 0.3362, 0.7415, 0.8921], ["Ge", 0.4846, 0.8102, 0.6334], ["Ge", 0.7911, 0.7377, 0.8821], ["O", 0.1339, 0.3736, 0.62], ["Ge", 0.7633, 0.2545, 0.6394], ["O", 0.3312, 0.6386, 0.7619], ["O", 0.2666, 0.7531, 0.7111], ["O", 0.0003, 0.9584, 0.7673], ["Si", 0.0485, 0.2093, 0.8909], ["O", 0.9552, 0.5987, 0.9248], ["O", 0.7576, 0.3795, 0.9647], ["Ge", 0.0727, 0.4599, 0.6399], ["O", 0.9415, 0.1815, 0.918], ["O", 0.6409, 0.456, 0.8153], ["O", 0.8225, 0.9841, 0.8086], ["O", 0.5612, 0.5575, 0.672], ["Ge", 0.8317, 0.0038, 0.6339], ["O", 0.0642, 0.4839, 0.7816], ["O", 0.6501, 0.8386, 0.7643], ["O", 0.4274, 0.5279, 0.9111], ["Ge", 0.5325, 0.5017, 0.7065], ["O", 0.2907, 0.5134, 0.6955], ["O", 0.8613, 0.7096, 0.6148], ["Si", 0.4634, 0.1557, 0.6461]]}, "definitions": "The barrier for holes is the channel's valence edge less the insulator's, and that for electrons is the insulator's conduction edge less the channel's. By our own rule, the glass's valence edge passes over one filled level for every 20 anions, which in oxides usually puts it 0.2 to 0.7 eV under the highest, and with nitrogen can put it further. Its conduction edge passes over up to as many empty levels that are spread over fewer than ten atoms.", "notes_on_the_results": {"known_limit": "Against 12 measured cases on GaN and SiC, ten of this method's conduction edges were within about 0.8 eV, as often high as low. MgO's was about 3 eV too low, and that of an oxide of Al and Ti 1.5 eV too high. So a change in the barrier for electrons between insulators was no better than predicting none. "}, "run_times": ["r²SCAN and HSE06 on the channel's crystal (4 atoms): 11 s on 16 vCPUs (Intel Xeon).", "melt, quench and vibrations of the glass with PET-MAD, 6 runs (111 atoms): 1,515 to 1,641 s each on 4 vCPUs (AMD EPYC).", "r²SCAN relaxation of the glass in the DFT code, 6 runs (111 atoms): 100 to 684 s each on 16 vCPUs (AMD EPYC).", "levels of the glass in the DFT code, once with HSE06 and twice with dielectric-dependent PBE0, 6 runs (111 atoms): 326 to 715 s each on 16 vCPUs (AMD EPYC, Intel Xeon).", "melt and quench of the insulator on the channel with PET-MAD, 10 runs (297 atoms): 781 to 1,289 s each on 16 vCPUs (AMD EPYC, Intel Xeon).", "r²SCAN relaxation of the stack in the DFT code, 10 runs (387 atoms): 376 to 726 s each on 16 vCPUs (AMD EPYC)."]}